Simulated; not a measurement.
{"formula": "Hf7TiO16", "space_group": "P1", "property": "band gap under pressure", "method": {"name": "r²SCAN, from cells of slightly less and more volume with the shape and atoms relaxed, at 0 K", "program": "dft", "known_error": "In our tests of r²SCAN on nine mostly stiff crystals without moments, the gap's dE/d ln V was on average 1.0 eV from the measured one and its dE/dP 7 meV per GPa, though a soft crystal's error per GPa can be many times that."}, "notes": ["The slopes leave out spin–orbit coupling, which can change them.", "The remaining notes are on the crystal's structure and ground state.", "In a wide-gap oxide of Ti, V, Nb, Ta, Mo or W, the gap in r²SCAN is typically 0 to 15% below the measured edge of absorption, by our tests."], "values": {"gap_slope_with_pressure_meV_per_GPa": null, "gap_slope_with_log_volume_eV": null, "least_direct_gap_slope_with_log_volume_eV": null, "hydrostatic_bulk_modulus_GPa": null}, "structure": {"cell": {"a": 7.06, "b": 7.124, "c": 7.235, "alpha": 118.87, "beta": 119.17, "gamma": 90.49}, "sites": [["Hf", "1a", 0, 0, 0], ["Hf", "1a", 0.0075, 0.5163, 0.0634], ["Hf", "1a", 0.0269, 0.5351, 0.5632], ["Hf", "1a", 0.4781, 0.4805, 0.4979], ["Hf", "1a", 0.4913, 0.5043, 0.9958], ["Hf", "1a", 0.5164, 0.0303, 0.5565], ["Hf", "1a", 0.9709, 0.9864, 0.4948], ["Ti", "1a", 0.5167, 0.0335, 0.071], ["O", "1a", 0.0901, 0.3517, 0.2545], ["O", "1a", 0.1578, 0.5201, 0.8902], ["O", "1a", 0.1704, 0.915, 0.8098], ["O", "1a", 0.2937, 0.1664, 0.6597], ["O", "1a", 0.3516, 0.706, 0.3921], ["O", "1a", 0.3646, 0.1249, 0.3001], ["O", "1a", 0.3793, 0.6273, 0.7487], ["O", "1a", 0.4819, 0.3355, 0.1593], ["O", "1a", 0.5891, 0.8594, 0.2433], ["O", "1a", 0.6491, 0.0246, 0.9026], ["O", "1a", 0.6568, 0.4096, 0.7998], ["O", "1a", 0.8001, 0.6686, 0.6678], ["O", "1a", 0.8363, 0.2129, 0.3938], ["O", "1a", 0.8638, 0.6293, 0.3029], ["O", "1a", 0.8755, 0.1294, 0.7555], ["O", "1a", 0.9851, 0.8443, 0.1669]], "relaxed_in": "r²SCAN", "starting_structure": "an ordered model of a disordered alloy, made by putting other elements into a structure from the Materials Project or the Crystallography Open Database and relaxing it with the learned potential PET-OMat"}, "ground_state": {"method": "r²SCAN", "program": "dft", "energy_above_hull_meV_per_atom": 38, "band_gap_eV": 3.46, "band_gap_with_spin_orbit_eV": 3.45, "magnetic_order": "none"}, "notes_on_the_results": {"notes": ["Under pressure the structure rearranges, with atoms moving by up to 0.13 Å, so the numbers that follow may be far off, and don't count as results. With 2% less and more volume (steps of 0.02 in ln V), and the shape and atoms relaxed, the pressure changes by +3.79 and −2.21 GPa, which is a bulk modulus of 150 GPa. Each 1% of volume changes a by 0.17%, b by 0.33% and c by 0.33%, and the angles too. The r²SCAN gap changes by −1 meV when squeezed and by +77 meV when stretched. Those make no single slope. The squeezed side alone gives a dE/d ln V of 0.06 eV and the stretched side 3.85, and neither counts as a result. The least direct gap is given no slope, since the cell folds the bands of a smaller one."]}, "run_times": {"this_property": ["r²SCAN relaxation in a fixed cell, 11 runs (24 atoms, 150 k-points): from 80 s (3 steps) to 2.3 min (6 steps) on 16 vCPUs (AMD EPYC), summing to 23 min.", "r²SCAN single point with band energies, 3 runs (24 atoms, 48 k-points, bands at 37 k-points): 19 to 20 s each on 16 vCPUs (AMD EPYC), summing to 59 s.", "Together these used 6.3 vCPU-hours."]}}